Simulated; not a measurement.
{"subject": "Diffusion of Mg in place of Ru, with one Ru vacancy, along the coincidence interface of RuAl(110) with O-terminated α-quartz SiO2(0001)", "series": ["Vacancies, alone or with a guest, diffusing along the coincidence interface of RuAl(110) with O-terminated α-quartz SiO2(0001), in which the moving element changes", "Diffusion of Mg in place of Ru, with one Ru vacancy, along interfaces of RuAl (CsCl type), in which the liner or cap changes"], "method": "Plane-wave PAW r²SCAN, at a cutoff of 540 eV, with no spin–orbit coupling, zero-point energy, tunnelling or entropy. The periodic cell has 234 sites and one defect, 8.4 Å from its images. Its size is fixed, as are the atoms at its second interface, 13.8 Å away through the RuAl and 10.7 Å on the other side. The perfect crystal's cell has 128 sites, and meshes that are about as dense. A learned potential proposed the defect's forms and the hops between them, some of several atoms at once, from 4.5 Å into the RuAl, where heights are negative, to 1.0 Å beyond the interface. The guest wasn't tried on the sites of the SiO2 or inside that, where it may lie lower. An optimiser of ours then relaxed on r²SCAN's forces the forms that might be lowest, and the forms and saddles of the lowest routes, aiming at 0.03 eV/Å, on 3 k-points and with a Gaussian smearing of 0.25 eV. Those runs had no spin. It passed by those of the host's hops that the potential, corrected by the case's DFT results, put about 0.3 eV or more under their route's top. For some lesser hop it found only a path that stays under the route's top, and no saddle. Hops in which atoms pass from site to site in a ring round the cell, or that take an antisite about half its width from the rest of the defect, were left out. Each relaxed hop was traced from end to end, in steps that move no atom by more than about 1 Å, so a short one may have no points but its ends and its top. No frequencies were calculated. Each energy is a single point on 19 k-points, with a search for lower electronic states, extrapolated from a smearing of 0.15 eV. There the program solves a few k-points and interpolates to the rest, and the search's trials take a coarser mesh. The other methods are such single points on r²SCAN's deciding structures, on 19 k-points, scaled to their own volume of RuAl: PBEsol (510 eV, lengths × 0.9975) and RPBE (510 eV, lengths × 1.0131). Lengths, charges and moments are r²SCAN's. A route is a chain of hops that carries Mg on without end, at least partly along the named direction, and its migration barrier is its highest point over that defect's lowest form. A guest and its vacancy or extra atom travel together, within about half the cell's width, so routes on which they part are left out. Of the host's atoms only Ru was sent from site to site, so forms and routes with antisites weren't sought, though any that turned up count. They could raise or lower the barrier. Each migration barrier counts from the lowest state in its own cell, so where the interface binds the mover it can have a higher one than the crystal and still carry more.", "known_errors": "In random cases without a gap, a second search, twice as hard and on another potential, changed the easiest direction's value by 0.03 eV on average (2% of the mean value), and by over 0.1 eV in 4 of 32, and the other direction's by 0.02 eV on average (1% of the mean value), and by over 0.1 eV in 3 of 32. In tests, mostly of metals' grain boundaries, a new search in a cell of about twice the area changed the easiest direction's value by 0.15 eV on average (8% of the mean value), and by over 0.1 eV in 7 of 12, and the other direction's by 0.13 eV on average (6% of the mean value), and by over 0.1 eV in 3 of 11. One ordered boundary or interface at 0 K isn't a real one, which is more disordered and has many routes. ", "lab_check": "This sort missed its lab check, of activation energies along wires' interfaces. Differences between liners or caps were off by 0.39 eV, or 128% of their measured size. Real liners and caps are often amorphous, and ours are crystals.", "clean_interface": {"method": "r²SCAN", "surface_cells_of_wire_and_partner": [10, 6], "angle_between_their_shortest_lattice_vectors_deg": 0.0, "wire_strain_percent": 0, "partner_principal_strains_percent": [1.1, -1.0], "wire_thickness_A": 13.8, "partner_thickness_A": 10.7, "wire_atoms_in_a_full_layer": 20, "wire_atoms_added_at_the_interface": 12, "wires_outer_layers": [{"atoms": 12, "spacing_from_the_partners_first_layer_A": 1.12}], "pairs_across_the_interface": {"Al-O": {"shortest_A": 1.73, "within_2.24_A": {"pairs_per_nm2": 15.1, "mean_A": 1.89}}, "Al-Si": {"shortest_A": 2.64, "within_2.78_A": {"pairs_per_nm2": 0.8, "mean_A": 2.64}}, "Ru-O": {"shortest_A": 2.17, "within_2.54_A": {"pairs_per_nm2": 1.6, "mean_A": 2.18}}, "Ru-Si": {"shortest_A": 3.04, "within_3.08_A": {"pairs_per_nm2": 0.8, "mean_A": 3.04}}}, "work_of_separation_J_m2": 6.27, "parted_face": "The faces keep the interface's own arrangement or number of atoms, so they aren't both perfect.", "work_of_adhesion_against_a_perfect_face_J_m2": 5.44, "work_of_parting_one_layer_within_the_wire_J_m2": 3.55, "bonds_that_the_partners_bare_face_formed_A": {"O-O": [1.61, 1.61, 1.61, 1.61, 1.61, 1.62]}, "partner": "Every layer of it has distorted, by 0.17 to 1.03 Å.", "doubts": ["Some of these results are doubtful; see the notes after them."], "found_by": "learned potentials' searches over translations and the number of the wire's formula units, with the lowest forms relaxed in r²SCAN. The orientation and termination were chosen, and the interface was kept sharp.", "antisites": "The clean interface already has Ru on sites of the crystal's Al (2.4 to 2.6 Å from the plane). Sites here are named by their atoms in the clean cell. So a guest or vacancy in such an atom's place is really on the other sublattice, and its binding includes that antisite's removal, while the other element in its place restores the crystal's order.", "notes_on_the_results": {"doubts": ["It has an electronic state 0.10 eV a cell below the one in which it was relaxed."]}}, "doubts": ["Some of these results are doubtful; see the notes after them."], "in_the_perfect_crystal": [{"defect": "Mg in place of Ru, with one Ru vacancy", "searched": {"PET-MAD": {"starts": 20, "forms": 6, "paths": 7}, "r²SCAN": {"forms": 5, "paths": 2, "further_tops_looked_at": 2}}, "forms": [{"form": "A", "Mg": {"neighbours_A": {"Al": [2.74, 2.74, 2.74, 2.74, 2.74, 2.74, 2.74, 2.74], "Ru": [2.88, 2.88, 2.91, 2.91, 2.91, 2.91]}, "next_atom_beyond_those_A": 4.23, "Voronoi_volume_A3": 14.7, "from_the_nearest_Ru_site_A": 0.0, "Bader_charge_e": 1.58}, "emptiest_Ru_site_before_it_was_emptied": {"neighbours_A": {"Al": [2.58, 2.58, 2.58, 2.58, 2.58, 2.58, 2.58, 2.58], "Ru": [2.98, 2.98, 2.98, 2.98, 2.98, 2.98]}, "next_atom_beyond_those_A": 4.22, "Voronoi_volume_A3": 13.3}, "nearest_atom_to_that_site_now_A": 2.57, "Mg_to_that_A": 5.97, "over_the_lowest_form_eV": {"r²SCAN": 0.0}}, {"form": "B", "Mg": {"neighbours_A": {"Al": [2.72, 2.72, 2.72, 2.72, 2.77, 2.77, 2.77, 2.78], "Ru": [2.87, 2.88, 2.88, 2.88, 2.88]}, "next_atom_beyond_those_A": 4.2, "Voronoi_volume_A3": 15.2, "from_the_nearest_Ru_site_A": 0.05, "Bader_charge_e": 1.56}, "emptiest_Ru_site_before_it_was_emptied": {"neighbours_A": {"Al": [2.58, 2.58, 2.58, 2.58, 2.58, 2.58, 2.58, 2.58], "Ru": [2.98, 2.98, 2.98, 2.98, 2.98, 2.98]}, "next_atom_beyond_those_A": 4.22, "Voronoi_volume_A3": 13.3}, "nearest_atom_to_that_site_now_A": 2.6, "Mg_to_that_A": 3.03, "over_the_lowest_form_eV": {"r²SCAN": 0.13}}, {"form": "C", "Mg": {"neighbours_A": {"Al": [2.73, 2.73, 2.74, 2.74, 2.74, 2.74, 2.74, 2.74], "Ru": [2.9, 2.9, 2.91, 2.91, 2.92, 2.92]}, "next_atom_beyond_those_A": 4.22, "Voronoi_volume_A3": 14.7, "from_the_nearest_Ru_site_A": 0.01, "Bader_charge_e": 1.57}, "emptiest_Ru_site_before_it_was_emptied": {"neighbours_A": {"Al": [2.58, 2.58, 2.58, 2.58, 2.58, 2.58, 2.58, 2.58], "Ru": [2.98, 2.98, 2.98, 2.98, 2.98, 2.98]}, "next_atom_beyond_those_A": 4.22, "Voronoi_volume_A3": 13.3}, "nearest_atom_to_that_site_now_A": 2.52, "Mg_to_that_A": 4.21, "over_the_lowest_form_eV": {"r²SCAN": 0.26}}], "main_hops": [{"hop": 1, "between_forms": ["B", "B"], "atoms_that_move_A": [["Mg", 3.07]], "Mg_at_the_top": {"neighbours_A": {"Al": [2.51, 2.51, 2.51, 2.51]}, "next_atom_beyond_those_A": 3.25, "Voronoi_volume_A3": 19.1, "Bader_charge_e": 1.55}, "top_over_its_two_ends_eV": {"r²SCAN": [1.56, 1.56]}, "top_over_the_lowest_form_eV": {"r²SCAN": 1.69}}, {"hop": 2, "between_forms": ["B", "C"], "atoms_that_move_A": [["Ru", 2.95]], "Ru_at_the_top": {"neighbours_A": {"Al": [2.38, 2.38, 2.39, 2.39]}, "next_atom_beyond_those_A": 3.25, "Voronoi_volume_A3": 17.9, "Bader_charge_e": -1.69}, "top_over_its_two_ends_eV": {"r²SCAN": [2.21, 2.09]}, "top_over_the_lowest_form_eV": {"r²SCAN": 2.34}}], "lowest_route_in_any_direction": {"hops_in_a_repeat": 5, "repeat_A": 2.98, "highest_hop": 2, "migration_barrier_eV": {"r²SCAN": 2.34, "PBEsol": 2.45, "RPBE": 2.19}}}], "at_the_interface": [{"defect": "Mg in place of Ru, with one Ru vacancy", "searched": {"PET-MAD": {"starts": 210, "forms": 230, "paths": 265}, "r²SCAN": {"forms": 19, "paths": 8, "further_tops_looked_at": 8}}, "forms": [{"form": "A", "Mg": {"height_A": -0.15, "neighbours_A": {"O": [2.08, 2.11, 2.16]}, "next_atom_beyond_those_A": 2.8, "Voronoi_volume_A3": 14.9, "from_the_nearest_Ru_site_A": 2.82, "Bader_charge_e": 1.7, "moment_muB": 0.0}, "antisites": ["Al on Ru, 5.1 Å from the empty site", "Mg on Al, 4.6 Å from the empty site"], "atoms_between_sites": ["Al", "O"], "element_of_the_empty_site": "Ru", "emptiest_Ru_site_before_it_was_emptied": {"height_A": -0.78, "neighbours_A": {"O": [2.19], "Ru": [2.45, 2.63, 2.88], "Al": [2.49, 2.5, 2.59, 2.71, 2.84]}, "next_atom_beyond_those_A": 3.17, "Voronoi_volume_A3": 14.9}, "nearest_atom_to_that_site_now_A": 1.72, "Mg_to_that_A": 4.64, "host_atoms_well_off_their_sites": 2, "over_the_lowest_form_eV": {"r²SCAN": 0.0}}, {"form": "B", "Mg": {"height_A": -0.12, "neighbours_A": {"O": [2.09, 2.09, 2.17]}, "next_atom_beyond_those_A": 2.8, "Voronoi_volume_A3": 15.2, "from_the_nearest_Ru_site_A": 2.83, "Bader_charge_e": 1.7, "moment_muB": 0.0}, "antisites": ["Al on Ru, 5.1 Å from the empty site", "Mg on Al, 4.6 Å from the empty site"], "atoms_between_sites": ["Al", "O"], "element_of_the_empty_site": "Ru", "emptiest_Ru_site_before_it_was_emptied": {"height_A": -0.78, "neighbours_A": {"O": [2.19], "Ru": [2.45, 2.63, 2.88], "Al": [2.49, 2.5, 2.59, 2.71, 2.84]}, "next_atom_beyond_those_A": 3.17, "Voronoi_volume_A3": 14.9}, "nearest_atom_to_that_site_now_A": 2.12, "Mg_to_that_A": 4.59, "host_atoms_well_off_their_sites": 1, "over_the_lowest_form_eV": {"r²SCAN": 0.09}}, {"form": "C", "Mg": {"height_A": -0.19, "neighbours_A": {"O": [1.98, 2.22]}, "next_atom_beyond_those_A": 2.81, "Voronoi_volume_A3": 17.5, "from_the_nearest_Ru_site_A": 1.06, "Bader_charge_e": 1.64, "moment_muB": 0.0}, "emptiest_Ru_site_before_it_was_emptied": {"height_A": -0.78, "neighbours_A": {"O": [2.19], "Ru": [2.45, 2.63, 2.88], "Al": [2.49, 2.5, 2.59, 2.71, 2.84]}, "next_atom_beyond_those_A": 3.17, "Voronoi_volume_A3": 14.9}, "nearest_atom_to_that_site_now_A": 1.71, "Mg_to_that_A": 4.37, "host_atoms_well_off_their_sites": 2, "over_the_lowest_form_eV": {"r²SCAN": 0.69}}, {"form": "D", "Mg": {"height_A": -2.31, "neighbours_A": {"Ru": [2.61, 2.65, 2.65, 2.65, 2.75, 2.78, 2.96], "Al": [2.9, 2.98, 3.14, 3.15, 3.2]}, "next_atom_beyond_those_A": 3.49, "Voronoi_volume_A3": 18.0, "from_the_nearest_Ru_site_A": 0.3, "Bader_charge_e": 1.57, "moment_muB": 0.0}, "emptiest_Ru_site_before_it_was_emptied": {"height_A": -0.78, "neighbours_A": {"O": [2.17], "Ru": [2.43, 2.46], "Al": [2.52, 2.53, 2.73]}, "next_atom_beyond_those_A": 2.88, "Voronoi_volume_A3": 15.2}, "nearest_atom_to_that_site_now_A": 2.19, "Mg_to_that_A": 2.19, "over_the_lowest_form_eV": {"r²SCAN": 2.47}}], "main_hops": [{"hop": 1, "between_forms": ["one that isn't listed", "one that isn't listed"], "atoms_that_move_A": [["Al", 2.9], ["Mg", 1.91]], "Mg_at_the_top": {"height_A": -0.54, "neighbours_A": {"O": [1.95]}, "next_atom_beyond_those_A": 2.67, "Voronoi_volume_A3": 17.1, "Bader_charge_e": 1.58, "moment_muB": 0.01}, "top_over_the_lowest_form_eV": {"r²SCAN": 4.1}}, {"hop": 2, "between_forms": ["C", "D"], "atoms_that_move_A": [["Mg", 2.48], ["Ru", 2.4], ["Ru", 2.3], ["O", 0.89]], "Mg_at_the_top": {"height_A": -1.37, "neighbours_A": {"Ru": [2.52, 2.59, 2.73, 2.87], "Al": [2.92, 3.0, 3.1]}, "next_atom_beyond_those_A": 3.24, "Voronoi_volume_A3": 21.3, "Bader_charge_e": 1.52, "moment_muB": 0.0}, "top_over_its_two_ends_eV": {"r²SCAN": [3.61, 1.83]}, "top_over_the_lowest_form_eV": {"r²SCAN": 4.29}}], "lowest_route_along_[001]": "None was finished.", "lowest_route_along_[1-10]": {"highest_hop": 2, "migration_barrier_eV": {"r²SCAN": 4.29, "PBEsol": 4.26, "RPBE": 4.03}}}], "result": {"in the perfect crystal": {"migration_barrier_eV": {"r²SCAN": 2.34, "PBEsol": 2.45, "RPBE": 2.19}}, "along [1-10]": {"migration_barrier_eV": {"r²SCAN": 4.29, "PBEsol": 4.26, "RPBE": 4.03}}, "segregation_energy_eV_negative_if_bound": {"r²SCAN": -6.18, "PBEsol": -6.09, "RPBE": -6.02}, "easiest_top_over_the_lowest_state_in_the_perfect_crystal_eV": {"r²SCAN": -1.89, "PBEsol": -1.83, "RPBE": -2.0}, "easiest_direction_less_the_perfect_crystal_eV": {"r²SCAN": 1.95, "PBEsol": 1.81, "RPBE": 1.83}, "agreement": "The methods agree on the sign. In r²SCAN, PBEsol and RPBE the migration barrier is higher along the interface. They span 0.14 eV, or 7% of the largest.", "with_the_segregation_energy_counted": {"about": "That difference plus the segregation energy is the change in the activation energy of the flux that this defect carries, while it's dilute and in equilibrium with the perfect crystal. A strongly bound one soon fills its sites, and then gains less. Another defect may carry more.", "easiest_direction_less_the_perfect_crystal_eV": {"r²SCAN": -4.23, "PBEsol": -4.28, "RPBE": -4.19}, "agreement": "The methods agree on the sign. In r²SCAN, PBEsol and RPBE that flux has a lower activation energy along the interface. They span 0.09 eV, or 2% of the largest."}, "log10_rates": {"about": "The common logarithm of (kT/h) exp(−E/kT), per second, with that migration barrier as E. The prefactor is assumed, and entropies and correlation are left out, so it may be off by a few powers of ten. It's for a defect that is already there.", "at_100_C": {"easiest direction": {"r²SCAN": -45.1, "PBEsol": -44.6, "RPBE": -41.5, "spread": 3.6}, "perfect crystal": {"r²SCAN": -18.7, "PBEsol": -20.2, "RPBE": -16.7, "spread": 3.5}}, "at_400_C": {"easiest direction": {"r²SCAN": -19.0, "PBEsol": -18.7, "RPBE": -17.0, "spread": 2.0}, "perfect crystal": {"r²SCAN": -4.4, "PBEsol": -5.2, "RPBE": -3.2, "spread": 2.0}}}}, "structures": {"of": "Mg in place of Ru, with one Ru vacancy, at the interface, relaxed in r²SCAN", "cell_A": [[0.0, 8.4365, 0.0], [-14.9137, 0.0, 0.0], [-0.4803, -0.4658, 24.4985]], "interface_at_z_A": 12.25, "symbols": "Al Al Al Al Al Al Al Al Al Al Si Si Si Si Si Si O O O O O O O O O O O O Ru Ru Ru Ru Ru Ru Ru Ru Ru Ru Al Al Al Al Al Al Al Al Al Al Al Al Al Al Al Al Al Al Al Al Al Al Al Al Al Al Al Al Al Al Al Al Al Al Al Al Al Al Al Al Al Al Al Al Al Al Al Al Al Al O O O O O O O O O O O O Si Si Si Si Si Si O O O O O O O O O O O O Si Si Si Si Si Si O O O O O O O O O O O O Si Si Si Si Si Si O O O O O O O O O O O O Si Si Si Si Si Si O O O O O O O O O O O O Al Al Al Al Al Al Ru Ru Ru Ru Ru Ru Ru Ru Ru Ru Ru Ru Ru Ru Ru Ru Ru Ru Ru Ru Ru Ru Ru Ru Ru Ru Ru Ru Ru Ru Ru Ru Ru Ru Ru Ru Ru Ru Ru Ru Ru Ru Ru Ru Ru Ru Ru Ru Ru Ru Ru Ru Ru Ru Mg", "lowest_form_A": [[3.82, -7.45, 23.64], [3.66, -2.78, 23.63], [6.61, -6.88, 23.72], [6.68, -3.21, 23.64], [9.74, -7.26, 23.38], [9.58, -2.79, 23.76], [12.68, -7.21, 23.81], [12.56, -3.02, 23.34], [0.52, -7.18, 23.4], [0.78, -3.08, 23.68], [0.29, -2.57, 21.15], [5.18, -2.75, 21.06], [10.23, -2.83, 21.06], [2.67, -6.99, 21.08], [7.71, -7.05, 21.05], [12.63, -6.87, 21.21], [1.59, -2.43, 22.08], [6.38, -2.33, 22.07], [11.56, -2.48, 21.91], [3.97, -6.7, 22.0], [8.97, -6.5, 21.9], [13.91, -6.81, 22.22], [4.13, -3.53, 22.04], [9.16, -3.43, 22.13], [14.15, -3.05, 22.34], [6.81, -7.83, 22.19], [11.47, -7.27, 22.32], [1.57, -7.72, 22.04], [2.06, -0.82, 23.58], [2.19, -5.2, 23.88], [5.43, -0.89, 23.56], [4.87, -5.05, 23.5], [8.08, -0.75, 23.67], [8.36, -5.07, 23.51], [11.22, -0.86, 23.61], [11.17, -5.09, 23.8], [14.09, -0.95, 23.8], [14.11, -5.05, 23.71], [4.28, -4.56, 1.31], [4.17, -0.38, 1.16], [7.15, -4.59, 1.16], [7.14, -0.36, 1.25], [10.07, -4.56, 1.24], [10.16, -0.38, 1.19], [13.18, -4.61, 1.29], [13.05, -0.32, 1.27], [1.09, -4.54, 1.32], [1.26, -0.37, 1.26], [4.19, -2.49, 3.32], [4.16, -6.69, 3.32], [7.13, -2.46, 3.31], [7.18, -6.71, 3.29], [10.16, -2.48, 3.27], [10.1, -6.68, 3.3], [13.11, -2.47, 3.32], [13.13, -6.7, 3.3], [1.19, -2.47, 3.32], [1.22, -6.7, 3.33], [4.22, -0.38, 5.4], [4.12, -4.61, 5.4], [7.14, -0.36, 5.4], [7.21, -4.58, 5.38], [10.14, -0.35, 5.43], [10.14, -4.57, 5.36], [13.13, -0.35, 5.37], [13.09, -4.57, 5.42], [1.15, -0.38, 5.38], [1.23, -4.59, 5.44], [4.12, -6.72, 7.55], [4.2, -2.5, 7.58], [7.2, -6.71, 7.52], [7.16, -2.42, 7.51], [10.16, -6.66, 7.54], [10.15, -2.41, 7.51], [13.09, -6.64, 7.51], [13.12, -2.45, 7.54], [1.22, -6.66, 7.6], [1.16, -2.52, 7.54], [4.57, -6.98, 11.82], [4.18, -1.62, 11.62], [7.14, -5.87, 11.52], [10.12, -1.75, 11.5], [10.14, -4.53, 9.66], [10.19, -0.2, 9.41], [13.08, -4.46, 9.44], [13.11, -0.34, 9.68], [1.0, -4.53, 9.57], [7.28, -0.24, 9.72], [1.69, -3.98, 12.86], [7.34, -4.31, 12.64], [12.58, -4.46, 12.64], [4.66, -8.5, 12.81], [9.88, -8.72, 12.62], [0.41, -0.23, 12.84], [3.09, -1.86, 13.09], [7.81, -1.76, 13.23], [13.23, -1.8, 13.12], [5.75, -6.1, 12.95], [10.41, -5.96, 13.15], [-0.03, -5.98, 12.99], [3.79, -0.73, 14.02], [8.81, -0.68, 13.84], [14.08, -0.66, 13.83], [6.39, -4.88, 13.84], [11.4, -4.87, 13.75], [0.89, -4.94, 13.88], [-0.02, -3.94, 14.77], [5.32, -3.82, 14.42], [10.61, -3.54, 14.27], [2.71, -8.19, 14.67], [8.02, -7.8, 14.37], [13.12, -7.88, 14.32], [4.76, -1.35, 15.15], [9.7, -1.25, 15.08], [-0.11, -1.29, 15.15], [7.29, -5.41, 15.07], [12.2, -5.49, 15.02], [1.96, -5.72, 14.83], [0.24, -2.72, 15.8], [5.28, -2.78, 15.69], [10.33, -2.64, 15.59], [2.6, -6.94, 15.68], [7.79, -6.84, 15.64], [12.78, -6.89, 15.56], [1.8, -2.68, 16.23], [6.75, -2.64, 16.3], [11.74, -2.4, 16.37], [4.1, -6.63, 16.22], [9.18, -6.67, 16.44], [14.14, -6.58, 16.35], [4.26, -3.33, 16.82], [9.28, -3.32, 16.62], [14.24, -2.98, 17.09], [6.62, -7.4, 16.61], [11.69, -7.54, 16.58], [1.66, -7.33, 16.93], [2.8, -3.03, 17.45], [7.87, -3.09, 17.39], [12.71, -2.88, 17.57], [5.2, -7.12, 17.32], [10.33, -7.26, 17.41], [0.19, -7.08, 17.54], [2.28, -4.34, 18.23], [7.44, -4.46, 18.13], [12.28, -4.33, 18.09], [4.77, -8.5, 18.04], [9.88, -8.67, 18.05], [14.52, -8.45, 18.16], [2.84, -1.78, 18.47], [7.96, -1.91, 18.49], [12.68, -1.81, 18.78], [5.3, -5.93, 18.41], [10.57, -6.22, 18.62], [0.25, -5.96, 18.7], [3.8, -0.69, 19.18], [8.89, -0.8, 19.2], [13.66, -0.66, 19.36], [6.33, -4.97, 19.19], [11.38, -4.99, 19.25], [1.27, -4.89, 19.36], [0.4, -3.68, 20.0], [5.56, -3.7, 19.81], [10.38, -3.88, 19.84], [2.92, -7.93, 19.8], [8.02, -8.04, 19.81], [12.73, -7.99, 20.07], [4.61, -1.39, 20.38], [9.73, -1.45, 20.4], [-0.24, -1.22, 20.47], [6.98, -5.77, 20.41], [12.32, -5.48, 20.48], [2.1, -5.58, 20.55], [13.37, -5.85, 11.72], [10.1, -6.96, 11.74], [0.84, -7.21, 11.81], [12.93, -2.77, 11.71], [7.35, -2.65, 11.78], [2.72, -4.41, 11.49], [2.66, -6.62, 1.06], [2.7, -2.51, 1.18], [5.65, -6.71, 1.18], [5.67, -2.47, 1.14], [8.67, -6.72, 1.1], [8.61, -2.47, 1.18], [11.58, -6.67, 1.19], [11.67, -2.52, 1.11], [14.67, -6.73, 1.2], [14.57, -2.42, 1.14], [2.68, -4.59, 3.33], [2.71, -0.38, 3.31], [5.69, -4.6, 3.33], [5.65, -0.36, 3.3], [8.62, -4.57, 3.28], [8.66, -0.37, 3.31], [11.62, -4.59, 3.3], [11.6, -0.36, 3.31], [14.61, -4.59, 3.37], [14.62, -0.37, 3.3], [2.69, -2.47, 5.47], [2.67, -6.75, 5.48], [5.66, -2.51, 5.47], [5.67, -6.69, 5.45], [8.65, -2.46, 5.41], [8.65, -6.68, 5.42], [11.62, -2.45, 5.41], [11.63, -6.68, 5.4], [14.61, -2.47, 5.44], [14.62, -6.69, 5.45], [2.67, -0.44, 7.52], [2.74, -4.6, 7.68], [5.63, -0.37, 7.64], [5.67, -4.64, 7.47], [8.63, -0.33, 7.51], [8.65, -4.55, 7.53], [11.7, -0.33, 7.48], [11.57, -4.54, 7.5], [14.64, -0.33, 7.57], [14.61, -4.58, 7.5], [2.65, -2.49, 9.72], [5.66, -6.67, 9.61], [5.7, -2.24, 9.87], [8.65, -6.58, 9.73], [7.05, -4.37, 9.51], [11.71, -6.61, 9.78], [11.58, -2.38, 9.72], [14.54, -6.66, 9.69], [14.62, -2.38, 9.71], [8.66, -2.38, 9.67], [3.95, -0.16, 9.62], [1.3, -0.27, 9.59], [2.66, -6.46, 10.22], [4.5, -4.43, 9.67], [1.27, -10.44, 12.1]], "top_of_the_easiest_route_A": [[3.82, -7.45, 23.64], [3.66, -2.78, 23.63], [6.61, -6.88, 23.72], [6.68, -3.21, 23.64], [9.74, -7.26, 23.38], [9.58, -2.79, 23.76], [12.68, -7.21, 23.81], [12.56, -3.02, 23.34], [0.52, -7.18, 23.4], [0.78, -3.08, 23.68], [0.29, -2.57, 21.15], [5.18, -2.75, 21.06], [10.23, -2.83, 21.06], [2.67, -6.99, 21.08], [7.71, -7.05, 21.05], [12.63, -6.87, 21.21], [1.59, -2.43, 22.08], [6.38, -2.33, 22.07], [11.56, -2.48, 21.91], [3.97, -6.7, 22.0], [8.97, -6.5, 21.9], [13.91, -6.81, 22.22], [4.13, -3.53, 22.04], [9.16, -3.43, 22.13], [14.15, -3.05, 22.34], [6.81, -7.83, 22.19], [11.47, -7.27, 22.32], [1.57, -7.72, 22.04], [2.06, -0.82, 23.58], [2.19, -5.2, 23.88], [5.43, -0.89, 23.56], [4.87, -5.05, 23.5], [8.08, -0.75, 23.67], [8.36, -5.07, 23.51], [11.22, -0.86, 23.61], [11.17, -5.09, 23.8], [14.09, -0.95, 23.8], [14.11, -5.05, 23.71], [4.27, -4.55, 1.32], [4.17, -0.38, 1.16], [7.14, -4.58, 1.16], [7.13, -0.36, 1.25], [10.06, -4.55, 1.24], [10.15, -0.37, 1.19], [13.18, -4.6, 1.29], [13.05, -0.32, 1.26], [1.1, -4.53, 1.32], [1.27, -0.36, 1.26], [4.18, -2.47, 3.31], [4.15, -6.67, 3.31], [7.12, -2.44, 3.3], [7.16, -6.69, 3.29], [10.15, -2.46, 3.26], [10.1, -6.66, 3.29], [13.11, -2.46, 3.3], [13.13, -6.68, 3.28], [1.18, -2.45, 3.31], [1.23, -6.69, 3.32], [4.22, -0.34, 5.42], [4.12, -4.56, 5.42], [7.12, -0.32, 5.4], [7.16, -4.55, 5.42], [10.16, -0.32, 5.38], [10.15, -4.54, 5.33], [13.13, -0.33, 5.35], [13.1, -4.55, 5.43], [1.13, -0.35, 5.36], [1.25, -4.56, 5.5], [4.15, -6.65, 7.59], [4.14, -2.43, 7.52], [7.15, -6.63, 7.5], [7.14, -2.37, 7.48], [10.21, -6.64, 7.49], [10.15, -2.37, 7.49], [13.1, -6.63, 7.44], [13.11, -2.45, 7.55], [1.15, -6.62, 7.56], [1.14, -2.49, 7.52], [4.94, -7.49, 11.97], [3.97, -2.04, 11.66], [7.24, -5.89, 11.51], [9.98, -1.74, 11.58], [10.2, -4.46, 9.69], [10.24, -0.2, 9.4], [13.04, -4.46, 9.45], [13.11, -0.41, 9.68], [0.96, -4.67, 9.75], [7.55, -0.0, 9.52], [1.38, -3.87, 12.88], [7.36, -4.33, 12.7], [12.64, -4.49, 12.67], [4.05, -7.89, 13.39], [10.08, -8.53, 12.6], [0.41, -0.49, 12.77], [2.88, -1.78, 13.06], [8.62, -1.97, 13.01], [13.04, -1.8, 13.14], [6.07, -6.31, 12.94], [10.38, -5.85, 13.1], [0.02, -6.14, 12.9], [3.51, -0.74, 14.16], [9.14, -0.66, 13.84], [14.09, -0.84, 13.83], [6.49, -5.03, 13.88], [11.45, -4.89, 13.77], [0.88, -5.05, 13.83], [-0.02, -4.3, 14.96], [5.35, -4.06, 14.47], [10.74, -3.57, 14.36], [2.43, -8.56, 15.19], [8.06, -8.04, 14.39], [13.28, -7.98, 14.4], [4.68, -1.55, 14.96], [10.01, -1.17, 15.1], [-0.12, -1.6, 15.06], [7.45, -5.54, 15.07], [12.2, -5.64, 14.99], [2.03, -5.93, 14.6], [0.28, -2.96, 15.81], [5.26, -2.89, 15.63], [10.47, -2.63, 15.64], [2.57, -7.02, 15.7], [7.84, -7.0, 15.64], [12.83, -6.98, 15.6], [1.85, -2.87, 16.19], [6.76, -2.66, 16.2], [11.85, -2.43, 16.44], [4.1, -6.71, 16.16], [9.21, -6.82, 16.45], [14.12, -6.58, 16.45], [4.3, -3.37, 16.85], [9.31, -3.23, 16.6], [14.34, -3.06, 17.17], [6.62, -7.5, 16.56], [11.74, -7.63, 16.61], [1.69, -7.02, 17.05], [2.83, -3.08, 17.45], [7.86, -3.05, 17.33], [12.82, -2.92, 17.64], [5.2, -7.15, 17.28], [10.39, -7.34, 17.43], [0.19, -7.01, 17.63], [2.31, -4.35, 18.29], [7.45, -4.41, 18.1], [12.33, -4.36, 18.14], [4.77, -8.51, 18.05], [9.95, -8.72, 18.11], [14.62, -8.44, 18.21], [2.84, -1.78, 18.42], [7.92, -1.86, 18.43], [12.77, -1.83, 18.83], [5.35, -5.94, 18.33], [10.59, -6.23, 18.6], [0.18, -5.92, 18.82], [3.79, -0.7, 19.16], [8.88, -0.82, 19.2], [13.72, -0.64, 19.38], [6.34, -4.96, 19.16], [11.38, -5.0, 19.26], [1.26, -4.88, 19.4], [0.4, -3.66, 19.99], [5.57, -3.71, 19.82], [10.38, -3.87, 19.83], [2.92, -7.93, 19.8], [8.02, -8.04, 19.8], [12.75, -7.98, 20.05], [4.59, -1.41, 20.37], [9.67, -1.47, 20.42], [-0.21, -1.18, 20.53], [7.0, -5.77, 20.38], [12.29, -5.47, 20.52], [2.09, -5.57, 20.59], [13.46, -5.85, 11.72], [10.21, -6.89, 11.7], [0.78, -7.44, 11.7], [12.88, -2.8, 11.73], [7.4, -2.74, 11.83], [1.27, -2.34, 11.96], [2.67, -6.61, 1.06], [2.69, -2.5, 1.18], [5.65, -6.7, 1.18], [5.67, -2.47, 1.14], [8.67, -6.71, 1.1], [8.61, -2.46, 1.18], [11.57, -6.66, 1.18], [11.67, -2.52, 1.1], [14.67, -6.72, 1.19], [14.57, -2.41, 1.14], [2.67, -4.57, 3.35], [2.71, -0.36, 3.31], [5.68, -4.58, 3.34], [5.64, -0.34, 3.3], [8.61, -4.55, 3.28], [8.65, -0.35, 3.3], [11.63, -4.57, 3.29], [11.61, -0.34, 3.29], [14.62, -4.57, 3.38], [14.62, -0.35, 3.28], [2.67, -2.43, 5.46], [2.68, -6.71, 5.48], [5.65, -2.46, 5.46], [5.65, -6.66, 5.45], [8.65, -2.43, 5.4], [8.64, -6.64, 5.41], [11.63, -2.43, 5.4], [11.63, -6.66, 5.37], [14.6, -2.46, 5.43], [14.62, -6.66, 5.41], [2.62, -0.32, 7.48], [2.73, -4.56, 7.75], [5.61, -0.33, 7.73], [5.66, -4.55, 7.53], [8.67, -0.27, 7.44], [8.7, -4.51, 7.49], [11.71, -0.32, 7.46], [11.56, -4.51, 7.49], [14.63, -0.34, 7.56], [14.6, -4.56, 7.54], [2.52, -6.77, 9.8], [2.53, -2.67, 9.76], [5.63, -6.65, 9.69], [5.95, -1.04, 10.76], [8.78, -6.47, 9.68], [7.24, -4.44, 9.48], [11.76, -6.62, 9.74], [11.51, -2.37, 9.75], [14.47, -6.73, 9.65], [14.58, -2.5, 9.8], [8.56, -2.33, 9.63], [3.81, -0.36, 9.65], [1.24, -0.51, 9.6], [5.27, -3.1, 9.74], [3.74, -4.85, 10.88]]}, "notes_on_the_results": {"doubts": ["For Mg in place of Ru, with one Ru vacancy, at the interface: its lowest form has an atom on another element's site, and might come apart. Such forms weren't sought systematically, so other cells may have one that was missed. In r²SCAN, at the relaxations' settings, it lies 0.70 eV under the lowest relaxed form with none, from which its barriers would be that much lower. The relaxed hops of its routes don't pass that form, so its barriers assume equilibrium between the forms, and leaving it may take more.", "For Mg in place of Ru, with one Ru vacancy, at the interface: its route along [1-10] passes a form with an atom on another element's site, and such routes weren't sought systematically.", "For Mg in place of Ru, with one Ru vacancy, at the interface: in r²SCAN, the cell without the defect is magnetic, which may be an artefact.", "For Mg in place of Ru, with one Ru vacancy, at the interface: the final single point at its lowest form is magnetic, which lowers it by 0.09 eV in r²SCAN, and it wasn't relaxed in that state.", "For Mg in place of Ru, with one Ru vacancy, at the interface: the final single point at its highest point along [1-10] is magnetic, which lowers it by 0.08 eV in r²SCAN, and it wasn't relaxed in that state.", "For Mg in place of Ru, with one Ru vacancy, at the interface: its highest hop along [1-10] moves 4 atoms at once, by 8.1 Å in all, in a cell only 8.4 Å wide, so its barrier may depend on that width.", "The migration barrier in the easiest direction may be too high, as a route that might be lower wasn't finished."]}, "run_times": ["search for forms and paths on the learned potential PET-MAD (233 atoms): 12,423 s on 16 vCPUs (AMD EPYC).", "r²SCAN relaxations of forms, paths and saddles in the DFT code, 12 runs (233 atoms): 12 to 414 s each on one H100.", "force constants on the learned potential PET-MAD, from which DFT's optimiser starts, 6 runs (233 atoms): 85 to 537 s each on 8 vCPUs (AMD EPYC, Intel Xeon).", "search for forms and paths on the learned potential PET-MAD, 13 runs (127 to 233 atoms): 3 to 6,008 s each on 8 vCPUs (AMD EPYC, Intel Xeon).", "r²SCAN single point, with a search for lower electronic states, in the DFT code, 12 runs (127 to 234 atoms): 39 to 221 s each on one H100.", "PBEsol stresses of the perfect crystal, for its lattice, in the DFT code (2 atoms): 5 s on 16 vCPUs (AMD EPYC).", "PBEsol single point, with a search for lower electronic states, in the DFT code, 5 runs (127 to 234 atoms): 22 to 37 s each on one H100.", "RPBE stresses of the perfect crystal, for its lattice, in the DFT code (2 atoms): 5 s on 16 vCPUs (AMD EPYC).", "RPBE single point, with a search for lower electronic states, in the DFT code, 5 runs (127 to 234 atoms): 24 to 63 s each on one H100.", "r²SCAN relaxations of forms, paths and saddles in the DFT code, 6 runs (127 atoms): 228 to 731 s each on 8 vCPUs (AMD EPYC 9755).", "r²SCAN single point, with a search for lower electronic states, in the DFT code (128 atoms): 397 s on 16 vCPUs (AMD EPYC).", "PBEsol single point, with a search for lower electronic states, in the DFT code (128 atoms): 121 s on 16 vCPUs (AMD EPYC).", "RPBE single point, with a search for lower electronic states, in the DFT code (128 atoms): 146 s on 16 vCPUs (AMD EPYC)."]}